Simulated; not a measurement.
{"formula": "Nb3V8W", "space_group": "P3m1", "property": "electric field gradients and quadrupole couplings", "method": {"name": "r²SCAN", "program": "dft", "known_error": "In our tests on 74 crystals, 83 quadrupole couplings of various elements lay typically 10% from the measured ones, and within 25% four times in five, though small ones can be far off."}, "notes": ["The gradients are for atoms at rest. Vzz is the tensor's principal value of largest size. A coupling is the size of eQVzz/h, for the isotope's tabulated quadrupole moment Q (Stone, IAEA, INDC(NDS)-0833, 2021). A site's number counts its element's sites in the structure's order.", "Spin–orbit coupling is left out, which can move the gradients at and beside W. In our tests it moved some heavy elements' by next to nothing, and Bi's in Bi₂Se₃ by over half.", "We haven't compared a gradient at W with measurement, so the known error doesn't cover it."], "caution": "Some of these results are doubtful; see the notes after them.", "values": {"sites": {"Nb1": {"Vzz_1e21_V_per_m2": 2.44, "asymmetry": 0.0, "Vzz_axis": "along c (towards a neighbouring Nb)", "isotope": "93Nb", "quadrupole_coupling_size_MHz": 18.9, "highest_NQR_line_MHz": 3.15}, "Nb2": {"Vzz_1e21_V_per_m2": 2.94, "asymmetry": 0.0, "Vzz_axis": "along c (towards a neighbouring Nb)", "isotope": "93Nb", "quadrupole_coupling_size_MHz": 22.8, "highest_NQR_line_MHz": 3.79}, "Nb3": {"Vzz_1e21_V_per_m2": 1.81, "asymmetry": 0.0, "Vzz_axis": "along c (towards a neighbouring W)", "isotope": "93Nb", "quadrupole_coupling_size_MHz": 14.0, "highest_NQR_line_MHz": 2.34}, "V1": {"Vzz_1e21_V_per_m2": 3.45, "asymmetry": 0.0, "isotope": "51V", "quadrupole_coupling_size_MHz": 4.33, "highest_NQR_line_MHz": 0.929}, "V2": {"Vzz_1e21_V_per_m2": 4.44, "asymmetry": 0.0, "isotope": "51V", "quadrupole_coupling_size_MHz": 5.58, "highest_NQR_line_MHz": 1.2}, "V3": {"Vzz_1e21_V_per_m2": 1.98, "asymmetry": 0.98, "isotope": "51V", "quadrupole_coupling_size_MHz": 2.5, "highest_NQR_line_MHz": 0.48}, "V4": {"Vzz_1e21_V_per_m2": -2.22, "asymmetry": 0.49, "isotope": "51V", "quadrupole_coupling_size_MHz": 2.8, "highest_NQR_line_MHz": 0.585}, "W": {"Vzz_1e21_V_per_m2": 1.23, "asymmetry": 0.0}}}, "structure": {"cell": {"a": 5.048, "c": 8.056}, "sites": [["Nb", "1a", 0, 0, 0], ["Nb", "1a", 0, 0, 0.3796], ["Nb", "1b", "1/3", "2/3", 0.5048], ["V", "1c", "2/3", "1/3", 0.4411], ["V", "1c", "2/3", "1/3", 0.9401], ["V", "3d", 0.4973, 0.5027, 0.187], ["V", "3d", 0.8356, 0.1644, 0.6937], ["W", "1b", "1/3", "2/3", 0.8797]], "relaxed_in": "r²SCAN", "starting_structure": "a calculated one from the Open Quantum Materials Database"}, "ground_state": {"method": "r²SCAN", "program": "dft", "energy_above_hull_meV_per_atom": 7, "magnetic_order": "none"}, "notes_on_the_results": {"notes": ["By Löwdin's projections, Nb1's d orbitals hold 4.36 electrons, and dxy + dx²−y² − (dxz + dyz)/2 − dz² is −0.01, with z along the axis of Vzz; Nb2's d orbitals hold 4.36 electrons, and dxy + dx²−y² − (dxz + dyz)/2 − dz² is +0.04, with z along the axis of Vzz; Nb3's d orbitals hold 4.35 electrons, and dxy + dx²−y² − (dxz + dyz)/2 − dz² is +0.06, with z along the axis of Vzz. These counts move charge from anions to cations, so they compare only between sites with like neighbours, and to about 0.03 electron. A positive imbalance makes Vzz more positive, but uneven p orbitals, which aren't counted, often outweigh it.", "At V1, V2, V3, V4 and W, a coarser mesh of k-points may change the gradient by up to a quarter, or by 0.04 × 10²¹ V/m² where it is small.", "Where the asymmetry is near 1, Vzz's sign and axis say little."]}, "run_times": {"this_property": ["r²SCAN single point with electric field gradients (12 atoms, 1,352 k-points): 28 s on 16 vCPUs (AMD EPYC).", "r²SCAN single point with electric field gradients (12 atoms, 600 k-points): 50 s on 4 vCPUs (AMD EPYC).", "r²SCAN single point (12 atoms, 600 k-points): 60 s on 4 vCPUs (AMD EPYC).", "Together these used 15 vCPU-minutes."]}}